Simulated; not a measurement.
{"formula": "K2Nb3Cl9", "space_group": "C2/m", "property": "orbital make-up of the electronic states", "method": {"name": "r²SCAN+rVV10, with Löwdin's projections of the states", "program": "our DFT code", "known_error": "In our tests on 61 crystals, our DFT code and VASP agreed within 0.05 eV on a centre and 1 point on a share nine times in ten, but another choice of orbitals often changes a share by 10 to 60% of itself, and typically moves a centre by 0.1 eV, or by 0.3 for an early metal's d and 0.7 for a metal's p."}, "notes": ["Our DFT code projects the states on free atoms' orbitals, made orthogonal by Löwdin's method, and our own script averages over energy, so counts and shares are approximate.", "A shell's centre is the mean energy of the middle 80% of its filled states, over all its element's atoms, and its marks are the means around their 10% and 90% points. Its count includes its share of the bonds, so a formally empty shell has one too.", "Energies are from the valence-band top, and states are counted down to −17 eV. A shell may have gaps between its marks, so its centre is a mean and needn't be a level. Weight in a distant band can pull a mark far out, and the centre too.", "The shares of the highest filled and the lowest empty state are means over any states that are degenerate with them. Those within 0.3 eV can differ, since a flatter band nearby can outweigh that state.", "The rest of the states lies in shells that aren't named, such as most elements' outer s, or in no orbital, as between the atoms. Most metals' empty p shells aren't projected on, so their neighbours' counts and shares take in part of that weight.", "The remaining notes are on the crystal's structure and ground state.", "The gap of a halide in r²SCAN+rVV10 is typically 25 to 35% too narrow, by our tests."], "values": {"filled_shells": {"K 3p": {"electrons_per_atom": 6.0, "centre_eV": -13.55, "lower_mark_eV": -13.6, "upper_mark_eV": -13.4}, "Nb 4d": {"electrons_per_atom": 3.8, "centre_eV": -3.1, "lower_mark_eV": null, "upper_mark_eV": -0.8}, "Cl 3p": {"electrons_per_atom": 5.4, "centre_eV": -4.24, "lower_mark_eV": -5.9, "upper_mark_eV": -2.5}}, "shares_within_0.3_eV_of_the_valence_band_top_percent": {"Nb 4d": 62, "Cl 3p": 32, "the rest": 6}, "shares_within_0.3_eV_of_the_conduction_band_bottom_percent": {"Nb 4d": 81, "Cl 3p": 15, "the rest": 4}, "shares_of_the_highest_filled_state_percent": {"Nb 4d": 62, "Cl 3p": 33, "the rest": 5}, "shares_of_the_lowest_empty_state_percent": {"Nb 4d": 79, "Cl 3p": 15, "the rest": 6}}, "structure": {"cell": {"a": 10.08, "b": 16.279, "c": 9.381, "beta": 115.42}, "sites": [["K", "8j", 0.1026, 0.1611, 0.3197], ["Nb", "4i", 0.3835, 0, 0.1364], ["Nb", "8j", 0.1375, 0.4105, 0.1433], ["Cl", "4g", 0, 0.2878, 0], ["Cl", "4i", 0.172, 0, 0.6632], ["Cl", "4i", 0.237, 0, 0.3023], ["Cl", "8j", 0.0253, 0.3937, 0.3274], ["Cl", "8j", 0.1892, 0.2026, 0.6737], ["Cl", "8j", 0.2002, 0.1068, 0.9915]], "relaxed_in": "r²SCAN+rVV10", "starting_structure": "a calculated one from the Materials Project"}, "ground_state": {"method": "r²SCAN+rVV10", "program": "our DFT code", "energy_above_hull_meV_per_atom": 0, "magnetic_order": "none"}, "notes_on_the_results": {"notes": ["Part of Nb 4d lies far down, among the s bands, which pull its lower mark down to −7.6 eV, so that isn't given as a value.", "The highest energy at which K 3p holds most of the states is −13.39 eV, and the next band begins 6.70 eV above that."]}, "run_times": {"this_property": ["Our DFT code, r²SCAN+rVV10 single point with density of states (28 atoms, 48 k-points, 7×7×7 k-mesh for the density of states): 1.8 min on 16 vCPUs (AMD EPYC)."]}}